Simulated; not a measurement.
{"formula": "Co3Ni4Pt2", "space_group": "C2/m", "property": "electric field gradients and quadrupole couplings", "method": {"name": "r²SCAN", "program": "our DFT code", "known_error": "These runs use our DFT code's usual PAW data, as the ground state did."}, "notes": ["The gradients are for atoms at rest. Vzz is the tensor's principal value of largest size. A coupling is the size of eQVzz/h, for the isotope's tabulated quadrupole moment Q (Stone, IAEA, INDC(NDS)-0833, 2021). A site's number counts its element's sites in the structure's order.", "Spin–orbit coupling is left out, which can move the gradients at and beside Pt. In our tests it moved some heavy elements' by next to nothing, and Bi's in Bi₂Se₃ by over half.", "We haven't compared a gradient at Pt with measurement, so the known error doesn't cover it.", "The gradients are those of the magnetic state, whose order, uneven filling of the orbitals or slight distortion can give a site a gradient or an asymmetry that the structure's symmetry forbids. Where it makes a site's atoms differ, the largest is given. An NQR line leaves out the hyperfine field of that order, which would split it.", "The remaining notes are on the crystal's structure and ground state.", "r²SCAN puts the magnetic metals Cr, Fe and Co too low in energy beside many of their compounds, so one that has been made can seem unstable, most of all where that element is among its competing phases.", "r²SCAN can give a metal moments that are too large, or that the real one lacks, and can choose the wrong order."], "caution": "Some of these results are doubtful; see the notes after them.", "values": {"sites": {"Co1": {"Vzz_1e21_V_per_m2": -0.94, "asymmetry": 0.73, "isotope": "59Co", "quadrupole_coupling_size_MHz": 9.54, "highest_NQR_line_MHz": 1.93}, "Co2": {"Vzz_1e21_V_per_m2": 3.23, "asymmetry": 0.14, "isotope": "59Co", "quadrupole_coupling_size_MHz": 32.8, "highest_NQR_line_MHz": 7.01}, "Ni1": {"Vzz_1e21_V_per_m2": 0.62, "asymmetry": 0.54, "isotope": "61Ni", "quadrupole_coupling_size_MHz": 2.42, "highest_NQR_line_MHz": 1.27}, "Ni2": {"Vzz_1e21_V_per_m2": -3.36, "asymmetry": 0.11, "isotope": "61Ni", "quadrupole_coupling_size_MHz": 13.1, "highest_NQR_line_MHz": 6.59}, "Pt": {"Vzz_1e21_V_per_m2": 1.85, "asymmetry": 0.33, "Vzz_axis": "along b"}}}, "structure": {"cell": {"a": 8.007, "b": 3.62, "c": 7.696, "beta": 107.45}, "sites": [["Co", "2a", 0, 0, 0], ["Co", "4i", 0.3396, 0, 0.4483], ["Ni", "4i", -0.0011, 0, 0.3379], ["Ni", "4i", 0.3315, 0, 0.1096], ["Pt", "4i", 0.3338, 0, 0.7755]], "relaxed_in": "r²SCAN", "starting_structure": "a calculated one from the Alexandria database"}, "ground_state": {"method": "r²SCAN", "program": "our DFT code", "energy_above_hull_meV_per_atom": 34, "magnetic_order": "ferromagnetic"}, "notes_on_the_results": {"notes": ["At Pt, a coarser mesh of k-points changes the gradient by 8%.", "By Löwdin's projections in our DFT code, Pt's d orbitals hold 9.06 electrons, and dxy + dx²−y² − (dxz + dyz)/2 − dz² is −0.01, with z along the axis of Vzz. These counts move charge from anions to cations, so they compare only between sites with like neighbours, and to about 0.03 electron. A positive imbalance makes Vzz more positive, but uneven p orbitals, which aren't counted, often outweigh it.", "The gradient at Pt is what is left of large parts that cancel.", "The gradient at Ni1 and Ni2 is less sure than the known error says. In our repeats of gradients over 0.3 × 10²¹ V/m² that passed our other checks, our DFT code's and VASP's sizes differed by over a quarter at 17 of 48 sites of Ni, against 4% of the sites of most other elements.", "At Co1, Co2, Ni1 and Ni2, a coarser mesh of k-points may change the gradient by up to a quarter, or by 0.04 × 10²¹ V/m² where it is small."]}, "run_times": {"this_property": ["Our DFT code, r²SCAN single point with electric field gradients (9 atoms, 4,356 k-points, spin-polarised): 6.2 min on 16 vCPUs (Intel Xeon).", "Our DFT code, r²SCAN single point with electric field gradients on a coarser k-mesh as a check (9 atoms, 1,944 k-points, spin-polarised): 99 s on 16 vCPUs (Intel Xeon).", "Our DFT code, r²SCAN single point (9 atoms, 960 k-points, spin-polarised): 1.9 min on 16 vCPUs (AMD EPYC).", "Together these used 2.6 vCPU-hours."]}}